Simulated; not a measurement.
{"formula": "Bi2O3", "space_group": "P2_1/c", "property": "the elastic constants, and the bulk, shear and Young's moduli, in a hybrid", "method": {"name": "small strains in a hybrid, starting from the crystal as relaxed in r²SCANh", "program": "dft", "run_in": "r²SCANh", "as_run": ["The DFT code strained the relaxed crystal in r²SCANh. Its stresses are corrected for a coarse k-mesh by runs of r²SCAN."], "by_quantity": ["bulk modulus: r²SCANh, Hill's mean"], "in_general": "The crystal is strained slightly along each independent direction, in the hybrid that relaxed it and its own magnetic order. Each cell's atoms are relaxed on a coarse k-mesh, and r²SCAN's change of stress on a fine one corrects for that, except in a magnetic or correlated insulator, or where a strain nearly closes r²SCAN's gap. The moduli are Hill's means at 0 K. The DFT code relaxes the crystal and each strained cell's atoms, and gives the stresses. Our own scripts combine them and fit the constants."}, "notes": ["The DFT code strained the relaxed crystal in r²SCANh. Its stresses are corrected for a coarse k-mesh by runs of r²SCAN."], "structure": {"cell": {"a": 5.843, "b": 8.248, "c": 7.518, "beta": 113.07}, "sites": [["Bi", "4e", 0.0243, 0.1806, 0.3609], ["Bi", "4e", 0.4583, 0.5412, 0.7229], ["O", "4e", 0.2333, 0.527, 0.9926], ["O", "4e", 0.265, 0.5469, 0.3719], ["O", "4e", 0.2769, 0.1934, 0.2091]], "relaxed_in": "r²SCANh", "starting_structure": "a measured one from the Crystallography Open Database"}, "values": {"bulk_modulus_in_GPa": 52, "shear_modulus_in_GPa": 30, "Young's_modulus_in_GPa": 76}, "notes_on_the_results": {"notes": ["Elastic constants in GPa (atoms relaxed under strains of about 1%, x along a and y in the plane of a and b): C₁₁ = 110, C₁₂ = 45.3, C₁₃ = 45.8, C₂₂ = 55.8, C₂₃ = 20.1, C₃₃ = 132, C₄₄ = 22.9, C₅₅ = 36.3, C₆₆ = 45.8, C₁₅ = 12.8, C₂₅ = 4.0, C₃₅ = 12.3, C₄₆ = 6.5.", "A polycrystal, by Hill's mean: bulk modulus 51.9 GPa, shear modulus 30.2 GPa, Young's modulus 75.9 GPa, Poisson's ratio 0.26.", "Held at the hybrid's lattice and not its own, and with its atoms relaxed, r²SCAN gives a bulk modulus of 55.1 GPa and a shear modulus of 30.5 GPa."]}, "run_times": {"this_calculation": ["r²SCAN relaxation in a fixed cell for the elastic constants, 9 runs (20 atoms, 60 k-points): from 25 s to 65 s (both of those: 6 steps) on 16 vCPUs, summing to 6.0 min.", "r²SCANh relaxation in a fixed cell for the elastic constants, 8 runs (20 atoms, 20 k-points): from 4.1 min to 11 min (both of those: 5 steps) on 16 vCPUs, summing to 52 min.", "r²SCAN single point for the elastic constants, 12 runs (20 atoms): from 8 s (20 k-points) to 14 s (60 k-points) on 4 vCPUs (AMD EPYC), summing to 1.9 min.", "r²SCAN single point for the elastic constants, 4 runs (20 atoms, 60 k-points): 5 to 11 s each on 16 vCPUs (AMD EPYC), summing to 28 s.", "Together these used 16 vCPU-hours."]}}